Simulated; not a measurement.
{"formula": "Rb2SrUSe4", "space_group": "P2/m", "property": "electric field gradients and quadrupole couplings", "method": {"name": "r²SCAN+rVV10", "program": "dft", "known_error": "In our tests on 74 crystals, none a known magnet or with a U, 83 quadrupole couplings lay typically 10% from the measured ones, but small ones can be far off, and in four salts with nearly degenerate d orbitals Fe's Mössbauer splittings were mostly 1.6 to 3 times too large."}, "notes": ["The gradients are for atoms at rest. Vzz is the tensor's principal value of largest size. A coupling is the size of eQVzz/h, for the isotope's tabulated quadrupole moment Q (Stone, IAEA, INDC(NDS)-0833, 2021). A site's number counts its element's sites in the structure's order.", "Spin–orbit coupling is left out, which can move the gradients at and beside U. In our tests it moved some heavy elements' by next to nothing, and Bi's in Bi₂Se₃ by over half.", "The gradients are those of the magnetic state, whose order, uneven filling of the orbitals or slight distortion can give a site a gradient or an asymmetry that the structure's symmetry forbids. Where it makes a site's atoms differ, the largest is given. An NQR line leaves out the hyperfine field of that order, which would split it.", "The remaining notes are on the crystal's structure and ground state.", "A partly filled 5f shell has several states in r²SCAN, and a calculation can end in one that is up to 0.1 eV per atom above the lowest, with another gap and another ranking of the magnetic orders.", "The ground state's moments on uranium are the spins alone, without the orbital moments that spin–orbit coupling brings. The real moments on uranium, and their order, may be quite different, or they may vanish.", "r²SCAN puts the filled 5f levels of uranium too high and the empty ones too low, so the real gap may be much wider than r²SCAN's.", "r²SCAN+rVV10 can choose the wrong magnetic order, or give one to a crystal that really has none."], "caution": "Some of these results are doubtful; see the notes after them.", "values": {"sites": {"Rb1": {"Vzz_1e21_V_per_m2": -3.57, "asymmetry": 0.25, "Vzz_axis": "at 43° to its shortest bond (to Se)", "isotope": "87Rb", "quadrupole_coupling_size_MHz": 11.5, "highest_NQR_line_MHz": 5.82}, "Rb2": {"Vzz_1e21_V_per_m2": -5.15, "asymmetry": 0.36, "Vzz_axis": "at 41° to its shortest bond (to Se)", "isotope": "87Rb", "quadrupole_coupling_size_MHz": 16.6, "highest_NQR_line_MHz": 8.49}, "Sr": {"Vzz_1e21_V_per_m2": 2.69, "asymmetry": 0.75, "isotope": "87Sr", "quadrupole_coupling_size_MHz": 19.8, "highest_NQR_line_MHz": 3.15}, "U": {"Vzz_1e21_V_per_m2": null}, "Se1": {"Vzz_1e21_V_per_m2": 2.84, "asymmetry": 0.96}, "Se2": {"Vzz_1e21_V_per_m2": -3.88, "asymmetry": 0.02}}}, "structure": {"cell": {"a": 7.584, "b": 4.382, "c": 8.243, "beta": 107.61}, "sites": [["Rb", "1a", 0, 0, 0], ["Rb", "1e", 0.5, 0.5, 0], ["Sr", "1f", 0, 0.5, 0.5], ["U", "1g", 0.5, 0, 0.5], ["Se", "2m", 0.2611, 0, 0.7023], ["Se", "2n", 0.2851, 0.5, 0.3007]], "relaxed_in": "r²SCAN+rVV10", "starting_structure": "a calculated one from the Alexandria database"}, "ground_state": {"method": "r²SCAN+rVV10", "program": "dft", "energy_above_hull_meV_per_atom": 0, "magnetic_order": "ferromagnetic", "kind_of_order_is_decided_in_this_method": false}, "notes_on_the_results": {"notes": ["In 10²¹ V/m², Vzz comes out as +7.95 (asymmetry 0.76) at U. That isn't given as a value, since the f shell may be partly filled, and this calculation can't be relied on for which of its orbitals are filled.", "Where the asymmetry is near 1, Vzz's sign and axis say little.", "The remaining notes are on the crystal's structure and ground state.", "The magnetic order is undecided, since the lowest states are too close to rank with confidence."]}, "run_times": {"this_property": ["r²SCAN+rVV10 single point with electric field gradients (8 atoms, 160 k-points, spin-polarised): 2.1 min on 16 vCPUs (AMD EPYC)."]}}